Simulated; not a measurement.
{"formula": "Rb2UPuSe6", "space_group": "Fm-3m", "property": "relaxed structure and formation energy", "method": {"name": "r²SCAN+rVV10", "program": "dft", "known_error": "On compounds of Pa to Cm in our tests, with or without rVV10, it missed over 50 measured formation enthalpies by 0.07 to 0.08 eV per atom and 147 volumes by 2.2% on average."}, "notes": ["A learned potential took the relaxation's first steps, and DFT finished it. No distortion of lower symmetry was looked for, except any that an order of spins or orbitals brings, so the crystal may be unstable against one.", "The values with spin–orbit coupling rest on a further run, with no atom moved and the spins started along c. All the others leave it out. With Pa to Cm we haven't tested the coupling's effect on the formation energy against measurement, and it can differ much between functionals and between programs.", "The hull is built from a list of measured and predicted phases of these elements, in the same method. Most of those were relaxed by a learned potential and then loosely by DFT, which in a few left the potential's cell as it was.", "In our tests the cohesive energies of Th to Cm missed by up to 1 eV per atom.", "The density takes Pu's mass number as 244.", "The states at the Fermi level are averaged over about 0.1 eV.", "The formation energy is relative to bcc Rb, α-U, distorted δ-Pu (not its usual form, antiferromagnetic in r²SCAN+rVV10, unlike the real metal) and trigonal Se.", "Our list of phases has no other structure of this formula, so none was compared.", "A partly filled 5f shell has several states in r²SCAN, and a calculation can end in one that is up to 0.1 eV per atom above the lowest, with another gap and another ranking of the magnetic orders.", "The moments on uranium and plutonium are the spins alone, without the orbital moment, which opposes the spin and is usually as large or larger. The real moments on uranium and plutonium, and their order, may be quite different, or they may vanish. With five 5f electrons plutonium's real moment is about 1 μB at most, and with six it is zero, so a larger spin here doesn't mean a larger real moment.", "Uranium and plutonium have no stable isotopes, so this crystal is radioactive.", "r²SCAN puts the filled 5f levels of uranium and plutonium too high and the empty ones too low, which can close a gap, and then makes its magnetic order unreliable.", "r²SCAN+rVV10 can give a metal moments that are too large, or that the real one lacks, and can choose the wrong order."], "caution": "Some of these results are doubtful; see the notes after them.", "values": {"formation_energy_eV_per_atom": -1.37, "energy_above_hull_meV_per_atom": 101, "cohesive_energy_eV_per_atom": 4.13, "band_gap_eV": 0.0, "states_at_fermi_level_per_eV_per_atom": 0.31, "unenhanced_sommerfeld_coefficient_mJ_per_K2_per_mol_of_atoms": 0.74, "density_g_per_cm3": 5.84, "volume_Å3_per_atom": 32.02, "magnetic_order": "ferromagnetic", "kind_of_order_is_decided_in_this_method": true, "net_moment_μB_per_formula_unit": 4.0, "formation_energy_with_spin_orbit_eV_per_atom": -1.396, "band_gap_with_spin_orbit_eV": 0.0, "states_at_fermi_level_with_spin_orbit_per_eV_per_atom": 0.34, "dimensions_of_bonding": 3, "is_polar": false, "nearest_neighbours_Å": {"U–Se": 2.66, "Pu–Se": 2.77, "Rb–Se": 3.84}, "neighbours": {"Rb": "12 Se at 3.84 Å [RbSe₁₂ cuboctahedron]", "U": "6 Se at 2.66 Å [USe₆ octahedron]", "Pu": "6 Se at 2.77 Å [PuSe₆ octahedron]", "Se": "1 U at 2.66 Å, 1 Pu at 2.77 Å and 4 Rb at 3.84 Å"}, "lowest_mixture_of_other_formulas": [{"formula": "RbPu2Se6", "space_group": "Immm", "share_of_atoms": 0.3, "formation_energy_eV_per_atom": -1.411, "structure_is_by_analogy": true}, {"formula": "RbU2Se6", "space_group": "Immm", "share_of_atoms": 0.3, "formation_energy_eV_per_atom": -1.368, "structure_is_by_analogy": true}, {"formula": "Rb3USe4", "space_group": "P2/c", "share_of_atoms": 0.267, "formation_energy_eV_per_atom": -1.481, "structure_is_from": "Alexandria"}, {"formula": "RbPuSe2", "space_group": "R-3m", "share_of_atoms": 0.133, "formation_energy_eV_per_atom": -1.82, "structure_is_by_analogy": true}], "energy_above_that_mixture_meV_per_atom": 101}, "structure": {"cell": {"a": 10.86}, "sites": [["Rb", "8c", 0.25, 0.25, 0.25], ["U", "4a", 0, 0, 0], ["Pu", "4b", 0.5, 0.5, 0.5], ["Se", "24e", 0.245, 0, 0]], "relaxed_in": "r²SCAN+rVV10", "before_relaxation": {"source": "a calculated one from the Alexandria database", "space_group": "Fm-3m", "cell": {"a": 10.954}, "sites": [["Rb", "8c", 0.25, 0.25, 0.25], ["U", "4a", 0, 0, 0], ["Pu", "4b", 0.5, 0.5, 0.5], ["Se", "24e", 0.2457, 0, 0]]}}, "notes_on_the_results": {"notes": ["Through its 6 Se, U shares corners with 6 Pu. Through its 6 Se, Pu shares corners with 6 U. That count leaves out Rb.", "A distortion to a lower symmetry strains the crystal by up to 0.5% and shifts atoms by up to 0.01 Å, which is averaged out in the structure that is given."]}, "run_times": {"relaxation_and_ground_state": ["The learned potential PET-OMat, first guess at the structure, which DFT may not use (10 atoms): 10 s on 4 vCPUs (Intel Xeon).", "r²SCAN+rVV10 single point, 12 runs (10 atoms, spin-polarised): from 39 s (4×4×4 k-mesh, light settings) to 1.8 min (128 k-points, light settings) on 4 vCPUs (Intel Xeon), summing to 14 min.", "r²SCAN+rVV10 single point, 10 runs (spin-polarised): from 16 s (10 atoms, 7×7×7 k-mesh) to 3.5 min (20 atoms, 150 k-points) on 16 vCPUs, summing to 11 min.", "r²SCAN+rVV10 relaxation, 4 runs (spin-polarised): from 45 s (10 atoms, 5×5×5 k-mesh, 3 steps) to 2.0 min (10 atoms, 5×5×5 k-mesh, 6 steps) on 16 vCPUs, summing to 5.8 min.", "r²SCAN+rVV10 single point with band energies, 2 runs (10 atoms, 7×7×7 k-mesh, spin-polarised): 70 s (bands at 3 k-points) and 85 s (bands at 101 k-points) on 16 vCPUs (Intel Xeon).", "r²SCAN+rVV10 single point with density of states (10 atoms, 4×4×4 k-mesh, 8×8×8 k-mesh for the density of states, spin-polarised): 37 s on 16 vCPUs (Intel Xeon).", "r²SCAN+rVV10+SOC single point with density of states (10 atoms, 4×4×4 k-mesh, 8×8×8 k-mesh for the density of states): 3.8 min on 16 vCPUs (AMD EPYC).", "Together these used 7.3 vCPU-hours."]}}